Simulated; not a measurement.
{"subject": "A step of wet etching: the Si–Si bond of Si(OH)–Si across the dimer of a nine-atom cage cut from Si(100) and capped with H, attacked in water by water, with 3 further water molecules", "context": "The cluster is a free molecule that stands for one site of silicon, with no lattice to hold it. The etchant is met in rinses and every aqueous bath. Clusters and etchants are crossed systematically, so this needn't be a workable etch, and one step's rate isn't a film's etch rate.", "cluster_smiles": "O[Si:1]12[SiH2][SiH]3[SiH2][SiH]([SiH2]1)[SiH2][SiH:2]2[SiH2]3", "etchant_smiles": "[OH2:3]", "numbered_atoms": "1 is the centre, 2 leaves it, and 3 or an atom like it attacks. Protons on N, O, S and halogens are free to move, so the names are of the starting forms.", "total_charge": 0, "method": {"search": "A learned potential (OrbMol-v2), with a correction for the solvent that we fitted to DFT, searched at random for the complexes, intermediates and saddles, with protons passing directly or by way of the other molecules. It kept only paths on which the named etchant breaks the named bond, though a water may bind the centre too, and which leave the cluster's other bonds whole. So an attack by another of the molecules, on another bond or on a capping group may be faster. Most of that search ran on a quicker network that we taught to copy the potential, which then refined the lowest. All structures are closed shells, so no path by way of radicals, or of the solid's own electrons and holes, was searched.", "structures_and_vibrations": "B3LYP-D4 in PySCF, in a C-PCM continuum of water with SMD's radii (but at least 2 Å for metals), then converged the lowest candidates, followed each saddle downhill to both its ends by relaxations in short steps, and gave the vibrations, by differences of its forces. Its basis is def2-SVP on H to F, and def2-TZVP on heavier atoms without the main groups' f functions, with diffuse functions on N, chalcogens and halogens. Every structure, vibration and energy here is from DFT or beyond. ", "energies": "Final energies are single points by PySCF, in the def2-TZVPD basis with density fitting, in SMD's continuum of water at 25 °C, with SMD18's radii for Br and I and at least 2 Å for each metal. Elements past Kr have def2's scalar-relativistic core potentials, and there is no other relativity, no spin–orbit coupling and no counterpoise correction. The second continuum is C-PCM, with 1.2 times the van der Waals radii (1.32 Å for H, and at least 2.4 Å for metals) and no surface tensions. The values in a vacuum are on the same structures. There most ions with two or more negative charges don't bind their last electrons, which only the basis holds in. CCSD(T) is a composite estimate of its basis limit in a vacuum, with ωB97M-V's solvation energy added: Hartree–Fock in quadruple zeta, MP2's correlation extrapolated from triple and quadruple zeta (both by PySCF), and Psi4's DLPNO-CCSD(T) less its local MP2 in triple zeta, with its normal cut-offs, but for a tight one on pairs and looser ones on triples. The bases are jun-cc-pV(n+d)Z for H, B to F and Al to Cl, cc-pwCVnZ for the d block, and aug-cc-pwCVnZ less its highest diffuse shell for the heavier p block, with core potentials from Cu on. The d block's outer cores and the heavier p block's d shells are correlated, and other cores are frozen. On 14 small reactions of ours, the local approximation was 0.014 eV (0.6% of their mean size) from canonical CCSD(T) on average, and at most 0.04 eV (3%), and bound every complex a little too weakly.", "charges_and_bond_orders": "Charges, Wiberg's bond orders (both in intrinsic atomic orbitals) and frontier levels are ωB97M-V's in SMD. Atoms are numbered by their lines in that point's own structure, and angles are in degrees.", "free_energies": "A free energy adds to each method's energy the zero-point and thermal terms of a rigid rotor and harmonic oscillator, with Grimme's free-rotor entropy for soft modes, at 1 mol/L. Each state is the lowest arrangement that was found for it, with no symmetry number or entropy of conformers, so values are for one bond. Changes of conformer and of hydrogen bonds, the moves of protons away from an intermediate's centre or within the reactants' and products' complexes, and a metal's uptake of water are all taken to be fast.", "barriers_and_rates": "The barrier is the largest rise in free energy along the path, from the separate reactants, their complex, or any intermediate that is reached before that rise's top. B3LYP-D4, with estimated thermal terms, judges which minima off the path are so reached. But where such a minimum seemed deep enough to raise the barrier, and its way in lay within about 30 kJ/mol of that top, ωB97M-V at 25 °C settles it for all methods. Every method's barrier is along the path that is lowest by ωB97M-V, which needn't be its own lowest. Rates are Eyring's, with no tunnelling or recrossing. The continuum is that of pure water at 25 °C at every temperature, which is a rough stand-in for a hot or concentrated bath, and its own entropy is counted in the energy. Bringing molecules together costs a gas's entropy here, so a barrier from the separate reactants probably grows too fast with temperature, by roughly 15 kJ/mol in 100 K, and these rates give no reliable activation energy."}, "known_errors": "These calculations missed their check against measurements, in every method. On 31 measured rates of molecules in water, ωB97M-V's barriers are 13 kJ/mol (17%) off on average, which is over a hundredfold in rate. It orders 49 of 53 clearly different pairs of molecules' rates rightly, but its differences are about as far off as the measured ones are large. Against 19 etch rates of Si, Ge and their compounds, each taken as one site's barrier, it's 27 kJ/mol (30%) off, and orders only 16 of 21 clear pairs rightly, so it doesn't predict selectivities. Its 22 activation energies are 30 kJ/mol (51%) too low on average. No molecule tested an oxidation, fluoride's attack on Si, or any bond of Si or Ge but Si–O, and nothing tested HfO₂, ZrO₂, a low-k film or any III–V compound but AlN. For Si–Si and Si–H bonds, ωB97M-V's barriers are 4 kJ/mol (5%) off on average against five etch rates of silicon, in baths with no oxidant. In our own tests, three new searches in place of the one, with an earlier and less thorough way of following them up, moved 102 barriers by 4 kJ/mol (6%) on average, 13 of them by over 10, and by at most 26. Converging and vibrating the structures again in a triple-zeta basis on every atom moved 21 smaller cases' barriers by 1.2 kJ/mol (1.4%) on average, and by at most 4. The forces leave out the grid's response. Adding it, on a finer grid, moved 34 structures' free energies by 0.3 kJ/mol on average (0.4% of a typical barrier), and by at most 3.", "separate_reactants": {"about": "The zero of every level is the cluster alone at 1 mol/L, and the etchant together with its waters at 13.8 mol/L, which is pure water's 55.3 shared among such clusters, each in the continuum.", "cluster": {"centre": "Si2", "centre's_charge": 0.56, "centre's_neighbours": [{"atoms": "Si2–Si8", "group": "SiH(Si)(Si), which leaves", "length_ang": 2.385, "bond_order": 0.92, "charge": -0.01}, {"atoms": "Si2–O1", "group": "OH", "length_ang": 1.675, "bond_order": 0.75, "charge": -0.89, "hydrogen_bonds_accepted": 0, "angle_from_the_leaving_atom": 115}, {"atoms": "Si2–Si3", "group": "SiH₂(Si)", "length_ang": 2.351, "bond_order": 0.97, "charge": 0.21, "angle_from_the_leaving_atom": 105}, {"atoms": "Si2–Si10", "group": "SiH₂(Si)", "length_ang": 2.359, "bond_order": 0.94, "charge": 0.19, "angle_from_the_leaving_atom": 104}], "highest_filled_eV": -8.771, "lowest_empty_eV": 0.024}, "etchant_with_its_waters": {"molecules": "4 H₂O", "highest_filled_eV": -11.552}}, "mechanism": "direct: no adduct of the new group was found to lie on the path", "lowest_path_found": [{"point": "the reactants' complex", "molecules": "Si₉H₁₄O + 4 H₂O", "free_energy_at_25_C_kJ_per_mol": {"ωB97M-V": 10.6, "PBE0-D3(BJ)": 5.4, "r²SCAN-D4": 6.6, "LC-ωPBE-D3(BJ)": 8.3, "ωB97M-V in C-PCM": 13.3}, "energy_without_thermal_terms_by_ωB97M-V_kJ_per_mol": -36.1, "centre": "Si2", "centre's_charge": 0.55, "centre's_neighbours": [{"atoms": "Si2–Si9", "group": "SiH(Si)(Si), which leaves", "length_ang": 2.386, "bond_order": 0.93, "charge": -0.01}, {"atoms": "Si2–O1", "group": "OH", "length_ang": 1.668, "bond_order": 0.76, "charge": -0.88, "hydrogen_bonds_accepted": 1, "angle_from_the_leaving_atom": 115}, {"atoms": "Si2–Si3", "group": "SiH₂(Si)", "length_ang": 2.356, "bond_order": 0.96, "charge": 0.2, "angle_from_the_leaving_atom": 105}, {"atoms": "Si2–Si7", "group": "SiH₂(Si)", "length_ang": 2.36, "bond_order": 0.94, "charge": 0.2, "angle_from_the_leaving_atom": 104}], "imaginary_modes_counted_as_real_per_cm": ["3i"]}, {"point": "saddle 1", "what": "Between the two ends of its descents, Si2–O14 forms, Si2–Si9 breaks and H36 moves from O14 to O11.", "unstable_mode_per_cm": "584i", "that_mode_mostly_changes": ["O14–H36", "O11–H36"], "free_energy_at_25_C_kJ_per_mol": {"ωB97M-V": 77.8, "PBE0-D3(BJ)": 71.8, "r²SCAN-D4": 66.6, "LC-ωPBE-D3(BJ)": 85.6, "ωB97M-V in C-PCM": 83.4}, "energy_without_thermal_terms_by_ωB97M-V_kJ_per_mol": 33.9, "centre": "Si2", "centre's_charge": 0.84, "centre's_neighbours": [{"atoms": "Si2–Si9", "group": "SiH(Si)(Si), which leaves", "length_ang": 2.826, "bond_order": 0.55, "charge": -0.25}, {"atoms": "Si2–O1", "group": "OH", "length_ang": 1.701, "bond_order": 0.68, "charge": -0.86, "hydrogen_bonds_accepted": 1, "angle_from_the_leaving_atom": 88}, {"atoms": "Si2–Si3", "group": "SiH₂(Si)", "length_ang": 2.352, "bond_order": 0.93, "charge": 0.16, "angle_from_the_leaving_atom": 88}, {"atoms": "Si2–Si7", "group": "SiH₂(Si)", "length_ang": 2.353, "bond_order": 0.94, "charge": 0.18, "angle_from_the_leaving_atom": 88}, {"atoms": "Si2–O14", "group": "OH", "length_ang": 1.857, "bond_order": 0.44, "charge": -0.79, "hydrogen_bonds_accepted": 1, "angle_from_the_leaving_atom": 173}], "other_changing_bonds": [{"atoms": "O11–H36", "length_ang": 1.195, "bond_order": 0.43}, {"atoms": "O14–H36", "length_ang": 1.223, "bond_order": 0.41}]}, {"point": "intermediate 1", "what": "an intermediate with the bond broken and a new group on the centre", "molecules": "Si₉H₁₅O₂⁻ + H₃O⁺ + 2 H₂O", "free_energy_at_25_C_kJ_per_mol": {"ωB97M-V": 58.0, "PBE0-D3(BJ)": 56.7, "r²SCAN-D4": 50.0, "LC-ωPBE-D3(BJ)": 73.2, "ωB97M-V in C-PCM": 69.2}, "energy_without_thermal_terms_by_ωB97M-V_kJ_per_mol": 10.3, "centre": "Si2", "centre's_charge": 1.06, "centre's_neighbours": [{"atoms": "Si2–Si9", "group": "SiH(Si)(Si), which leaves", "length_ang": 4.046, "bond_order": 0, "charge": -0.39}, {"atoms": "Si2–O1", "group": "OH", "length_ang": 1.677, "bond_order": 0.7, "charge": -0.87, "hydrogen_bonds_accepted": 1, "angle_from_the_leaving_atom": 49}, {"atoms": "Si2–Si3", "group": "SiH₂(Si)", "length_ang": 2.354, "bond_order": 0.93, "charge": 0.15, "angle_from_the_leaving_atom": 88}, {"atoms": "Si2–Si7", "group": "SiH₂(Si)", "length_ang": 2.361, "bond_order": 0.93, "charge": 0.16, "angle_from_the_leaving_atom": 82}, {"atoms": "Si2–O12", "group": "OH", "length_ang": 1.674, "bond_order": 0.75, "charge": -0.86, "hydrogen_bonds_accepted": 1, "angle_from_the_leaving_atom": 153}], "imaginary_modes_counted_as_real_per_cm": ["11i"]}, {"point": "saddle 2", "what": "Between the two ends of its descents, H15 moves from O1 to Si9 and H36 moves from O14 to O1.", "unstable_mode_per_cm": "1078i", "that_mode_mostly_changes": ["O1–H15", "Si9–H15"], "free_energy_at_25_C_kJ_per_mol": {"ωB97M-V": 66.9, "PBE0-D3(BJ)": 59.3, "r²SCAN-D4": 45.0, "LC-ωPBE-D3(BJ)": 74.5, "ωB97M-V in C-PCM": 75.3}, "energy_without_thermal_terms_by_ωB97M-V_kJ_per_mol": 31.5, "centre": "Si2", "centre's_charge": 1.08, "centre's_neighbours": [{"atoms": "Si2–Si9", "group": "SiH(Si)(Si), which leaves", "length_ang": 3.983, "bond_order": 0, "charge": -0.21}, {"atoms": "Si2–O1", "group": "OH", "length_ang": 1.649, "bond_order": 0.77, "charge": -0.93, "hydrogen_bonds_accepted": 1, "angle_from_the_leaving_atom": 46}, {"atoms": "Si2–Si3", "group": "SiH₂(Si)", "length_ang": 2.362, "bond_order": 0.92, "charge": 0.15, "angle_from_the_leaving_atom": 84}, {"atoms": "Si2–Si7", "group": "SiH₂(Si)", "length_ang": 2.358, "bond_order": 0.92, "charge": 0.14, "angle_from_the_leaving_atom": 88}, {"atoms": "Si2–O13", "group": "OH", "length_ang": 1.683, "bond_order": 0.74, "charge": -0.86, "hydrogen_bonds_accepted": 1, "angle_from_the_leaving_atom": 154}], "other_changing_bonds": [{"atoms": "O1–H15", "length_ang": 1.245, "bond_order": 0.38}, {"atoms": "O1–H36", "length_ang": 1.422, "bond_order": 0.26}, {"atoms": "Si9–H15", "length_ang": 1.851, "bond_order": 0.53}, {"atoms": "O14–H36", "length_ang": 1.069, "bond_order": 0.58}]}, {"point": "the products' complex", "molecules": "Si₉H₁₆O₂ + 3 H₂O", "free_energy_at_25_C_kJ_per_mol": {"ωB97M-V": -78.4, "PBE0-D3(BJ)": -58.9, "r²SCAN-D4": -73.9, "LC-ωPBE-D3(BJ)": -67.1, "ωB97M-V in C-PCM": -75.2}, "energy_without_thermal_terms_by_ωB97M-V_kJ_per_mol": -117.3, "centre": "Si2", "centre's_charge": 1.1, "centre's_neighbours": [{"atoms": "Si2–Si9", "group": "SiH₂(Si)(Si), which leaves", "length_ang": 4.655, "bond_order": 0, "charge": 0.22}, {"atoms": "Si2–O1", "group": "OH", "length_ang": 1.653, "bond_order": 0.78, "charge": -0.93, "hydrogen_bonds_accepted": 0}, {"atoms": "Si2–Si3", "group": "SiH₂(Si)", "length_ang": 2.348, "bond_order": 0.94, "charge": 0.18}, {"atoms": "Si2–Si7", "group": "SiH₂(Si)", "length_ang": 2.36, "bond_order": 0.9, "charge": 0.12}, {"atoms": "Si2–O12", "group": "OH", "length_ang": 1.651, "bond_order": 0.77, "charge": -0.93, "hydrogen_bonds_accepted": 0}], "imaginary_modes_counted_as_real_per_cm": ["14i"]}], "barrier": {"at_25_C_kJ_per_mol": {"ωB97M-V": 77.8, "PBE0-D3(BJ)": 71.8, "r²SCAN-D4": 66.6, "LC-ωPBE-D3(BJ)": 85.6, "ωB97M-V in C-PCM": 83.4}, "range_over_the_methods_kJ_per_mol": 19.0, "that_range_as_percent_of_ωB97M-V's_barrier": 24, "by_ωB97M-V_it_runs": "from the separate reactants to saddle 1", "its_parts_by_ωB97M-V_kJ_per_mol": {"energy_in_a_vacuum": 46.9, "the_continuum": -13.0, "zero_point_energy": -2.7, "thermal_enthalpy": -1.0, "minus_T_times_entropy": 47.6}, "the_same_rise_by_the_structures'_B3LYP-D4_kJ_per_mol": 88.0}, "rates": [{"celsius": 25, "barrier_by_ωB97M-V_kJ_per_mol": 77.8, "log10_of_the_rate_per_second_in_pure_water": {"ωB97M-V": -0.8, "PBE0-D3(BJ)": 0.2, "r²SCAN-D4": 1.1, "LC-ωPBE-D3(BJ)": -2.2, "ωB97M-V in C-PCM": -1.8}}, {"celsius": 80, "barrier_by_ωB97M-V_kJ_per_mol": 87.4, "log10_of_the_rate_per_second_in_pure_water": {"ωB97M-V": -0.1, "PBE0-D3(BJ)": 0.8, "r²SCAN-D4": 1.6, "LC-ωPBE-D3(BJ)": -1.2, "ωB97M-V in C-PCM": -0.9}}, {"celsius": 160, "barrier_by_ωB97M-V_kJ_per_mol": 101.4, "log10_of_the_rate_per_second_in_pure_water": {"ωB97M-V": 0.7, "PBE0-D3(BJ)": 1.4, "r²SCAN-D4": 2.1, "LC-ωPBE-D3(BJ)": -0.2, "ωB97M-V in C-PCM": 0.1}}], "net_reaction": {"about": "That bond's reaction with the neutral reagent, between separate molecules in the continuum with no explicit water, each at 1 mol/L but for water, which is pure. Against eight measured equilibria, ωB97M-V's net reactions are 28 kJ/mol (109%) too favourable for the four in which HF replaces a borate's OH, and 6 (47%) off on average for the rest.", "smiles": "O + O[Si]12[SiH2][SiH]3[SiH2][SiH]([SiH2][SiH]1[SiH2]3)[SiH2]2 >> O[Si]1(O)[SiH2][SiH]2[SiH2][SiH2][SiH2][SiH]([SiH2]2)[SiH2]1", "free_energy_at_25_C_kJ_per_mol": {"ωB97M-V": -75.3, "PBE0-D3(BJ)": -55.6, "r²SCAN-D4": -71.1, "LC-ωPBE-D3(BJ)": -63.1, "CCSD(T)": -66.1, "ωB97M-V in C-PCM": -78.6}, "energy_without_thermal_terms_by_ωB97M-V_kJ_per_mol": -95.9}, "other_saddles_or_held_points": {"about": "These are the structures' own B3LYP-D4 energies, with no thermal terms, above the reactants' complex. None is on the paths above.", "list": [{"between": ["the reactants' complex", "an adduct"], "is_a_saddle": true, "energy_kJ_per_mol": 101.8, "changing_bonds_ang": ["O–H 1.52", "Si–O 1.84", "O–H 1.26", "O–H 1.03", "O–H 1.17", "O–H 1.03", "O–H 1.53"]}]}, "starts_in_the_search": 9254, "series": ["A bond across the dimer of a nine-atom cage cut from Si(100) and capped with H, in which what changes is the centre's groups", "Si–Si bonds of a centre with OH in cages cut from silicon, in which what changes is the site", "Si(OH)–Si across the dimer of a nine-atom cage cut from Si(100) and capped with H with each etchant"], "structures_ang": {"the separate cluster": ["O 1.632 2.404 2.066", "Si 0.720 1.364 1.121", "Si -0.657 0.031 2.483", "Si -0.992 -1.826 1.080", "Si -2.160 -1.159 -0.849", "Si -1.082 0.624 -1.941", "Si 1.153 0.042 -2.372", "Si 1.981 -0.185 -0.182", "Si 1.240 -2.302 0.526", "Si -0.736 2.389 -0.426", "H 2.243 3.008 1.614", "H 0.052 -0.396 3.721", "H -1.915 0.724 2.873", "H -1.702 -2.949 1.753", "H -3.542 -0.747 -0.473", "H -2.273 -2.315 -1.782", "H -1.847 1.025 -3.154", "H 1.828 1.151 -3.103", "H 1.306 -1.205 -3.169", "H 3.453 0.009 -0.069", "H 1.387 -3.340 -0.531", "H 1.971 -2.763 1.740", "H -0.075 3.524 -1.130", "H -1.987 2.892 0.205"], "the reactants' complex": ["O -0.253 -0.037 2.335", "Si 0.621 -0.221 0.925", "Si 1.740 1.759 0.314", "Si 1.980 1.438 -2.003", "Si 3.361 -0.422 -2.410", "Si 2.581 -2.338 -1.291", "Si 2.306 -1.871 0.997", "Si 0.339 -2.716 -1.879", "Si -0.686 -0.796 -0.986", "Si -0.245 0.912 -2.539", "O -2.763 2.433 0.616", "O -4.157 0.137 1.130", "O -2.471 -1.445 2.548", "O -1.242 2.461 2.889", "H -1.070 -0.614 2.442", "H 0.903 2.966 0.562", "H 3.033 1.928 1.031", "H 2.506 2.637 -2.713", "H 4.748 -0.113 -1.962", "H 3.411 -0.691 -3.874", "H 3.480 -3.495 -1.560", "H 3.551 -1.398 1.662", "H 1.840 -3.101 1.699", "H 0.116 -2.850 -3.344", "H -0.153 -3.957 -1.217", "H -2.132 -0.977 -0.694", "H -0.450 0.485 -3.950", "H -1.106 2.103 -2.281", "H -2.179 2.405 -0.157", "H -2.160 2.514 1.398", "H -4.928 0.427 1.641", "H -3.663 0.969 0.912", "H -2.410 -2.292 2.080", "H -3.122 -0.904 2.027", "H -0.505 3.090 2.885", "H -0.822 1.576 2.766"], "saddle 1": ["O 1.256 1.042 1.783", "Si 0.884 0.333 0.283", "Si -1.277 0.551 -0.622", "Si -2.208 -1.555 -1.076", "Si -0.730 -2.801 -2.412", "Si 1.325 -3.155 -1.331", "Si 2.354 -1.095 -0.873", "Si 0.996 -3.875 0.870", "Si -0.028 -1.926 1.714", "Si -2.260 -2.389 1.109", "O 0.768 4.088 0.067", "O -1.516 4.469 -1.262", "O 0.364 3.510 2.607", "O 1.581 1.877 -0.478", "H 1.062 0.454 2.527", "H -2.143 1.227 0.392", "H -1.286 1.441 -1.825", "H -3.525 -1.432 -1.769", "H -1.349 -4.119 -2.739", "H -0.506 -2.098 -3.708", "H 2.198 -4.014 -2.185", "H 2.893 -0.443 -2.107", "H 3.532 -1.355 0.009", "H 2.340 -4.137 1.465", "H 0.226 -5.150 0.975", "H 0.045 -2.001 3.223", "H -2.710 -3.811 1.198", "H -3.254 -1.579 1.876", "H 0.572 4.029 1.049", "H -0.104 4.239 -0.401", "H -2.257 4.721 -0.687", "H -1.786 3.623 -1.654", "H 0.997 3.900 3.230", "H 0.709 2.605 2.413", "H 1.675 1.829 -1.443", "H 1.163 2.997 -0.217"], "intermediate 1": ["O 0.536 -1.826 -0.472", "Si -0.861 -1.468 0.385", "Si -0.482 0.310 1.879", "Si -0.342 2.354 0.733", "Si -2.430 2.645 -0.300", "Si -2.648 1.071 -2.027", "Si -2.663 -1.088 -1.092", "Si -0.842 1.349 -3.508", "Si 1.129 0.629 -2.446", "Si 1.368 2.376 -0.885", "O 2.621 -2.326 0.976", "O -1.104 -2.805 1.362", "O 3.571 -0.026 1.650", "O 1.220 -3.415 2.833", "H 0.797 -1.156 -1.198", "H -1.627 0.362 2.835", "H 0.750 0.033 2.672", "H -0.151 3.430 1.754", "H -3.532 2.518 0.697", "H -2.523 4.015 -0.883", "H -3.973 1.264 -2.693", "H -3.914 -1.274 -0.300", "H -2.650 -2.132 -2.157", "H -1.156 0.505 -4.706", "H -0.939 2.759 -4.009", "H 2.162 1.072 -3.465", "H 2.642 2.216 -0.104", "H 1.426 3.792 -1.376", "H 2.163 -2.755 1.791", "H 2.999 -1.416 1.257", "H -1.438 -3.623 0.960", "H 1.851 -2.134 0.333", "H 3.404 0.634 0.954", "H 3.086 0.309 2.423", "H 0.328 -3.259 2.445", "H 1.219 -2.942 3.680"], "saddle 2": ["O -1.796 -0.218 0.234", "Si -0.963 -1.087 -0.893", "Si -0.083 -3.055 0.072", "Si 1.770 -2.623 1.456", "Si 3.364 -1.419 0.222", "Si 2.473 0.663 -0.395", "Si 0.715 0.233 -1.895", "Si 1.754 1.802 1.532", "Si 0.039 0.578 2.583", "Si 1.153 -1.352 3.335", "O -3.389 0.880 -2.976", "O -1.167 3.688 -0.698", "O -2.014 -1.447 -2.158", "O -2.978 1.814 -0.584", "H -1.160 0.119 1.251", "H 0.345 -3.964 -1.031", "H -1.150 -3.760 0.841", "H 2.360 -3.938 1.852", "H 3.780 -2.185 -0.989", "H 4.584 -1.221 1.058", "H 3.523 1.442 -1.119", "H 0.122 1.509 -2.392", "H 1.271 -0.487 -3.078", "H 1.244 3.137 1.082", "H 2.973 2.103 2.345", "H -0.286 1.363 3.830", "H 2.384 -1.145 4.159", "H 0.250 -2.204 4.169", "H -4.313 0.690 -3.203", "H -2.970 0.002 -2.827", "H -0.560 3.635 0.059", "H -0.604 3.521 -1.472", "H -2.282 2.552 -0.633", "H -2.687 -2.131 -2.009", "H -3.217 1.554 -1.538", "H -2.484 0.951 -0.191"], "the products' complex": ["O 1.805 1.388 -2.414", "Si 0.780 1.075 -1.156", "Si 0.052 3.148 -0.328", "Si -1.256 2.878 1.603", "Si -0.055 1.686 3.228", "Si 0.508 -0.438 2.403", "Si 1.872 -0.193 0.509", "Si -1.458 -1.652 1.980", "Si -3.140 -0.536 0.769", "Si -3.290 1.770 1.212", "O 2.152 -2.998 -2.425", "O -0.588 0.284 -1.632", "O -0.483 -2.388 -1.820", "O 3.310 -0.641 -3.328", "H 2.358 0.640 -2.771", "H 1.228 3.995 0.022", "H -0.735 3.875 -1.366", "H -1.590 4.230 2.144", "H -0.882 1.549 4.461", "H 1.184 2.428 3.595", "H 1.262 -1.182 3.456", "H 2.274 -1.537 0.008", "H 3.116 0.513 0.931", "H -2.037 -2.030 3.301", "H -1.123 -2.921 1.270", "H -4.443 -1.146 1.168", "H -4.031 2.434 0.102", "H -4.112 1.929 2.447", "H 2.618 -3.245 -1.609", "H 2.263 -3.759 -3.017", "H -2.977 -0.775 -0.685", "H -0.570 -0.710 -1.689", "H 0.446 -2.651 -2.019", "H -0.704 -2.847 -0.995", "H 2.910 -1.500 -3.056", "H 3.336 -0.670 -4.297"]}, "run_times": ["search by a learned potential (OrbMol-v2) plus a model of solvation (36 atoms): 916 s on 32 vCPUs (Intel Xeon).", "convergence of saddles, with the descents to their ends, by B3LYP-D4 in C-PCM water, in PySCF, 8 runs (36 atoms): 807 to 4,741 s each on 16 vCPUs (AMD EPYC).", "relaxation of the lowest candidates by B3LYP-D4 in C-PCM water, in PySCF, 5 runs (24 to 36 atoms): 134 to 1,789 s each on 16 vCPUs (AMD EPYC, Intel Xeon).", "vibrations by B3LYP-D4 in C-PCM water, in PySCF, 12 runs (24 to 36 atoms): 649 to 1,374 s each on 32 vCPUs (AMD EPYC, Intel Xeon).", "def2-TZVPD single points in PySCF, in four functionals in SMD water, and in ωB97M-V also in C-PCM and a vacuum, 8 runs (27 to 36 atoms): 647 to 2,297 s each on 8 vCPUs (AMD EPYC, Intel Xeon).", "search by a learned potential (OrbMol-v2) plus a model of solvation, 3 runs (12 to 27 atoms): 40 to 287 s each on 16 vCPUs (AMD EPYC).", "relaxation of the lowest candidates by B3LYP-D4 in C-PCM water, in PySCF, 2 runs (3 to 12 atoms): 17 to 133 s each on 4 vCPUs (AMD EPYC).", "vibrations by B3LYP-D4 in C-PCM water, in PySCF, 2 runs (3 to 12 atoms): 7 to 235 s each on 4 vCPUs (AMD EPYC, Intel Xeon).", "search by a learned potential (OrbMol-v2) plus a model of solvation (3 atoms): 10 s on 4 vCPUs (AMD EPYC).", "def2-TZVPD single points in PySCF, in four functionals in SMD water, and in ωB97M-V also in C-PCM and a vacuum, 3 runs (3 to 24 atoms): 18 to 795 s each on 4 vCPUs (AMD EPYC)."]}